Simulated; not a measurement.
{"material": "amorphous SiO₂/largely crystalline HfO₂ with an oxide layer of Nb", "family": "dipole layers between amorphous silica and largely crystalline hafnia", "design": {"dopant": "Nb", "codopant": null, "share": 50}, "added_cations_1e14_per_cm2": {"Nb": 7.26}, "method": "Learned potentials made this structure. NEP89 quenched the two films, and PET-MAD relaxed them, and then, with every mass set to 25 u, melted the middle of the stack at 5000 K, held it at 3200 K for 4.5 ps, cooled it to 1400 K in 9 ps and then to 100 K, and relaxed it. r²SCAN at 500 eV (PAW, Γ point, dipole correction) then relaxed it for up to 12 steps, towards 0.12 eV/Å. Atoms tagged 0 stayed where the potentials put them, and those tagged 2 moved as one body. The undoped stacks' and crystalline oxides' values were calculated beforehand in the DFT code, with the same PAW files. A threshold shift is the vacuum step of a blank, which is the same stack with a layer of HfO₂, less this stack's.", "check_against_measurements": "This method missed its check: for six elements, differences between mean shifts were 0.32 V off, where 0.25 was allowed and predicting no change gives 0.44. That supports a large change's direction, and not its size. The other quantities are unchecked. No measured shift was compared for Nb.", "limits": "There is no silicon channel, gate metal or fixed charge, and the layer was put at the interface by hand. The potentials have no explicit long-range electrostatics. PET-MAD's energies favour large dipoles more than r²SCAN's do, so it probably exaggerates differences between layers. The slab's free faces can set its gap. The melt's height is fixed by an assumed volume for each oxide, which the added thickness mostly repeats.", "note": "This is one small glass. Its step scatters from glass to glass by 0.6 to 1.2 V, depending on the layer, so only the mean of many is a prediction. A state's shares are as the DFT code divides it among the atoms, and another division would give other shares.", "zero_of_the_shifts": "The blank only adds HfO₂ to HfO₂, which should shift nothing, yet its vacuum step lies 0.26 ± 0.05 V from that of the stack with no layer, for an unknown cause. So the zero of these shifts is unsure by about that much, and those from the blank were mostly more negative than the measured ones. This layer's mean shift is negative from the blank and positive from the stack with no layer, so the calculation doesn't show which way it moves a threshold.", "threshold_shift_of_all_cells_V": {"mean": -0.194, "standard_error": 0.054, "cells": 128, "mean_from_the_stack_with_no_layer": 0.071}, "r2SCAN": {"vacuum_step_hafnia_less_silica_eV": -1.317, "slab_gap_eV": 3.371, "highest_filled_state_shares": {"Si": 0.0, "O": 0.95, "Hf": 0.05, "Nb": 0.0}, "lowest_empty_state_shares": {"Si": 0.0, "O": 0.31, "Hf": 0.02, "Nb": 0.66}, "threshold_shift_V": -0.775, "largest_force_left_eV_per_angstrom": 0.118, "dopants": {"Nb": {"effective_coordination_number": 4.72, "oxygen_bond_angstrom": 1.919, "share_of_its_oxygens_on_Si": 0.26, "share_of_its_oxygens_on_Hf": 0.62}}, "Si_O_Si_bridges": 42, "oxygens_on_one_Si": 12, "O_O_bonds": 0}, "structure_from_the_learned_potentials": {"cell_angstrom": [10.5, 10.5, 30.0], "elements": "Si O Si Si Si O O O O Si O O Si O O O O O Si O O Si O O Si Si O Si O Si O O O O Si O O Si O Si O O O Si Si O Si Si Si O Si O O O Si O O O O O O O O Si O O O O O Si O O O Hf Hf Hf Hf Hf Hf O Hf O Hf O O O O O Hf Hf O O O O Hf O O O Hf O O O O O Hf O O O O Hf Hf Hf Hf O O O O O O O O Hf O Hf O O O Hf O O O O Hf O O O O Hf O Hf O O Hf O O Nb O O Nb O Nb O Nb O Nb O O O O O O O O O Nb O O O O O Nb Nb", "tags": "1111011000111011111000110010011000100100011110010011110001100100001101111212212111112121222112222111121212112122121122111121122111221122222212221111111111111111111111111111", "positions_angstrom": [[0.41, 8.045, 11.673], [0.706, 6.673, 12.486], [5.272, 5.28, 14.635], [2.221, 7.207, 9.627], [8.864, 7.868, 6.51], [10.042, 1.954, 12.089], [1.552, 5.821, 10.194], [5.533, 2.681, 6.847], [7.373, 4.471, 6.207], [2.384, 2.802, 9.063], [5.354, 1.057, 21.006], [9.222, 3.916, 10.413], [4.521, 5.705, 11.814], [10.433, 10.126, 8.738], [3.941, 9.807, 10.601], [9.021, 1.386, 9.927], [9.772, 7.846, 10.504], [3.474, 1.817, 9.86], [8.368, 7.693, 9.648], [9.747, 3.645, 5.558], [7.304, 3.575, 8.651], [9.928, 2.061, 5.938], [5.514, 5.318, 13.032], [1.839, 8.278, 10.86], [4.35, 5.27, 8.967], [6.373, 3.944, 7.358], [5.902, 9.221, 12.197], [0.784, 9.171, 7.726], [3.167, 4.187, 8.848], [1.508, 5.463, 11.79], [3.04, 5.202, 12.26], [6.188, 0.344, 5.828], [8.029, 0.079, 7.674], [1.421, 7.861, 8.411], [10.018, 2.511, 10.568], [2.064, 2.247, 7.599], [4.922, 0.519, 8.181], [6.922, 10.105, 11.304], [10.311, 8.581, 6.589], [8.949, 4.845, 6.34], [3.718, 6.763, 9.046], [0.68, 4.184, 12.222], [4.315, 4.048, 15.121], [8.456, 4.648, 9.207], [4.574, 0.611, 9.777], [1.906, 10.106, 7.043], [2.13, 1.106, 6.466], [10.193, 8.973, 14.494], [5.07, 1.144, 6.681], [5.334, 5.141, 7.698], [4.37, 8.865, 11.888], [4.366, 7.287, 11.55], [6.051, 0.73, 10.476], [7.948, 6.095, 9.808], [7.746, 10.481, 6.068], [3.649, 1.097, 5.882], [9.071, 6.394, 5.835], [5.046, 5.033, 10.434], [9.391, 4.61, 14.365], [9.815, 1.931, 7.567], [0.899, 1.515, 5.467], [7.608, 0.357, 16.552], [9.45, 4.824, 7.897], [9.256, 0.728, 8.506], [8.181, 7.773, 7.995], [7.981, 8.925, 5.628], [5.99, 1.929, 14.693], [0.035, 9.084, 12.875], [8.751, 1.072, 5.351], [4.925, 2.586, 15.675], [7.534, 8.966, 10.259], [0.995, 2.709, 9.906], [5.388, 9.038, 20.482], [7.056, 9.189, 24.22], [1.849, 7.562, 19.412], [8.806, 6.605, 23.121], [5.304, 1.354, 23.119], [3.679, 4.716, 20.504], [5.304, 6.603, 23.122], [3.506, 1.848, 15.859], [7.052, 5.273, 20.567], [5.67, 8.154, 17.086], [7.059, 10.367, 20.517], [7.422, 9.268, 18.695], [1.803, 10.484, 24.59], [8.38, 2.924, 17.413], [0.059, 5.197, 22.642], [10.493, 3.619, 18.967], [0.055, 9.192, 24.221], [1.804, 6.604, 23.126], [0.051, 10.446, 22.637], [8.914, 7.916, 17.138], [8.59, 3.871, 20.449], [3.553, 10.441, 22.634], [0.055, 3.94, 24.223], [7.056, 2.467, 22.831], [1.802, 2.79, 24.646], [3.563, 6.208, 19.135], [1.618, 9.767, 17.185], [0.053, 6.382, 18.885], [8.894, 6.392, 20.945], [8.806, 8.041, 24.648], [8.817, 1.158, 20.999], [5.304, 10.482, 24.591], [5.158, 7.608, 19.099], [0.056, 7.722, 22.831], [8.632, 9.341, 14.766], [5.278, 6.295, 21.0], [8.803, 10.483, 24.595], [1.668, 2.373, 19.177], [8.806, 1.354, 23.12], [3.555, 9.19, 24.219], [0.148, 10.25, 20.563], [1.804, 8.044, 24.649], [3.669, 2.62, 19.82], [5.654, 3.968, 19.977], [7.057, 10.44, 22.635], [3.554, 7.716, 22.833], [7.081, 6.644, 19.089], [1.037, 1.942, 17.008], [8.861, 9.122, 20.73], [3.557, 10.318, 20.307], [0.054, 2.474, 22.828], [7.536, 0.646, 14.411], [7.156, 1.543, 19.221], [7.056, 7.716, 22.832], [8.802, 5.232, 24.592], [8.885, 7.768, 19.242], [10.444, 7.404, 14.962], [1.212, 5.024, 16.023], [5.305, 2.79, 24.645], [3.551, 5.189, 22.639], [0.055, 5.017, 20.488], [1.655, 6.364, 21.006], [7.052, 5.19, 22.637], [3.554, 2.467, 22.831], [5.303, 5.231, 24.595], [3.553, 3.938, 24.222], [8.806, 2.791, 24.648], [1.802, 1.356, 23.117], [1.727, 1.156, 20.991], [5.305, 8.041, 24.646], [7.055, 3.938, 24.22], [1.804, 5.233, 24.602], [0.584, 9.889, 15.492], [10.302, 3.134, 13.545], [4.594, 6.688, 15.046], [7.78, 0.34, 12.452], [0.19, 6.45, 16.539], [3.721, 8.991, 13.404], [4.52, 8.607, 15.135], [3.43, 8.721, 18.853], [8.289, 4.009, 15.831], [4.789, 0.468, 18.613], [7.408, 9.074, 16.739], [10.306, 1.129, 19.056], [1.548, 7.659, 17.201], [2.3, 0.462, 18.667], [1.283, 2.685, 14.426], [9.09, 5.327, 16.829], [1.887, 9.077, 20.811], [8.789, 2.254, 14.692], [6.135, 9.506, 14.986], [6.684, 4.912, 15.372], [5.319, 2.146, 18.931], [1.785, 3.919, 20.649], [5.526, 2.866, 17.17], [2.645, 3.752, 17.89], [0.262, 8.999, 18.871], [3.315, 9.473, 16.154], [2.104, 3.146, 16.238], [8.934, 2.412, 19.204]]}, "structure_after_r2SCAN": {"cell_angstrom": [10.5, 10.5, 30.0], "elements": "Si O Si Si Si O O O O Si O O Si O O O O O Si O O Si O O Si Si O Si O Si O O O O Si O O Si O Si O O O Si Si O Si Si Si O Si O O O Si O O O O O O O O Si O O O O O Si O O O Hf Hf Hf Hf Hf Hf O Hf O Hf O O O O O Hf Hf O O O O Hf O O O Hf O O O O O Hf O O O O Hf Hf Hf Hf O O O O O O O O Hf O Hf O O O Hf O O O O Hf O O O O Hf O Hf O O Hf O O Nb O O Nb O Nb O Nb O Nb O O O O O O O O O Nb O O O O O Nb Nb", "tags": "1111011000111011111000110010011000100100011110010011110001100100001101111212212111112121222112222111121212112122121122111121122111221122222212221111111111111111111111111111", "positions_angstrom": [[0.444, 8.038, 11.611], [0.729, 6.672, 12.436], [5.448, 5.422, 14.579], [2.236, 7.207, 9.607], [8.864, 7.868, 6.51], [10.103, 1.946, 12.066], [1.572, 5.821, 10.158], [5.533, 2.681, 6.847], [7.373, 4.471, 6.207], [2.384, 2.802, 9.063], [5.689, 1.168, 20.814], [9.223, 3.913, 10.412], [4.574, 5.757, 11.791], [10.433, 10.126, 8.738], [3.988, 9.842, 10.619], [9.015, 1.389, 9.923], [9.806, 7.823, 10.454], [3.486, 1.83, 9.86], [8.387, 7.687, 9.634], [9.747, 3.645, 5.558], [7.304, 3.575, 8.651], [9.928, 2.061, 5.938], [5.616, 5.388, 12.968], [1.882, 8.276, 10.832], [4.35, 5.27, 8.967], [6.373, 3.944, 7.358], [5.999, 9.233, 12.156], [0.784, 9.171, 7.726], [3.167, 4.187, 8.848], [1.563, 5.479, 11.752], [3.094, 5.262, 12.25], [6.188, 0.344, 5.828], [8.029, 0.079, 7.674], [1.421, 7.861, 8.411], [10.026, 2.512, 10.552], [2.064, 2.247, 7.599], [4.922, 0.519, 8.181], [6.988, 10.137, 11.254], [10.311, 8.581, 6.589], [8.949, 4.845, 6.34], [3.718, 6.763, 9.046], [0.771, 4.162, 12.112], [4.519, 4.158, 15.072], [8.457, 4.646, 9.207], [4.6, 0.636, 9.778], [1.906, 10.106, 7.043], [2.13, 1.106, 6.466], [10.305, 8.992, 14.39], [5.07, 1.144, 6.681], [5.334, 5.141, 7.698], [4.454, 8.905, 11.893], [4.419, 7.336, 11.53], [6.088, 0.76, 10.456], [7.951, 6.095, 9.807], [7.746, 10.481, 6.068], [3.649, 1.097, 5.882], [9.071, 6.394, 5.835], [5.069, 5.049, 10.418], [9.581, 4.647, 14.238], [9.815, 1.931, 7.567], [0.899, 1.515, 5.467], [7.881, 0.416, 16.452], [9.45, 4.824, 7.897], [9.256, 0.728, 8.506], [8.181, 7.773, 7.995], [7.981, 8.925, 5.628], [6.314, 2.146, 14.536], [0.089, 9.115, 12.773], [8.751, 1.072, 5.351], [5.228, 2.712, 15.55], [7.596, 8.996, 10.219], [0.991, 2.697, 9.876], [5.74, 9.13, 20.376], [7.397, 9.297, 24.028], [2.198, 7.666, 19.196], [9.147, 6.713, 22.929], [5.645, 1.461, 22.926], [4.029, 4.801, 20.318], [5.645, 6.71, 22.93], [3.859, 1.889, 15.674], [7.406, 5.339, 20.384], [5.91, 8.226, 16.921], [7.387, 10.433, 20.34], [7.652, 9.283, 18.559], [2.144, 10.592, 24.397], [8.68, 3.031, 17.282], [0.4, 5.304, 22.45], [10.846, 3.655, 18.804], [0.396, 9.3, 24.029], [2.145, 6.711, 22.933], [0.393, 10.554, 22.445], [9.184, 8.019, 16.99], [8.938, 3.962, 20.262], [3.894, 10.549, 22.442], [0.396, 4.048, 24.031], [7.397, 2.574, 22.639], [2.144, 2.898, 24.454], [3.913, 6.261, 18.936], [1.683, 10.011, 17.032], [0.373, 6.445, 18.664], [9.236, 6.49, 20.752], [9.147, 8.149, 24.456], [9.194, 1.28, 20.806], [5.645, 10.59, 24.399], [5.522, 7.677, 18.984], [0.397, 7.83, 22.638], [8.719, 9.294, 14.652], [5.627, 6.393, 20.806], [9.144, 10.59, 24.403], [2.019, 2.432, 18.994], [9.147, 1.462, 22.928], [3.896, 9.297, 24.027], [0.481, 10.352, 20.378], [2.146, 8.151, 24.457], [3.999, 2.73, 19.619], [6.006, 4.033, 19.831], [7.398, 10.547, 22.443], [3.895, 7.824, 22.641], [7.423, 6.68, 18.892], [1.472, 1.832, 16.808], [9.185, 9.231, 20.548], [3.896, 10.358, 20.162], [0.396, 2.582, 22.636], [7.733, 0.73, 14.329], [7.5, 1.578, 19.044], [7.397, 7.824, 22.64], [9.143, 5.34, 24.4], [9.189, 7.857, 19.07], [10.661, 7.458, 14.857], [1.482, 5.075, 15.904], [5.646, 2.898, 24.453], [3.892, 5.297, 22.447], [0.408, 5.102, 20.296], [1.968, 6.479, 20.796], [7.394, 5.298, 22.445], [3.895, 2.575, 22.639], [5.644, 5.339, 24.403], [3.895, 4.046, 24.03], [9.148, 2.898, 24.456], [2.143, 1.463, 22.925], [2.033, 1.276, 20.815], [5.646, 8.149, 24.453], [7.396, 4.046, 24.028], [2.146, 5.341, 24.41], [0.651, 10.005, 15.316], [10.479, 3.121, 13.489], [4.749, 6.817, 14.977], [7.871, 0.374, 12.38], [0.495, 6.517, 16.433], [3.846, 9.067, 13.412], [4.673, 8.751, 15.143], [3.827, 8.765, 18.787], [8.489, 4.127, 15.718], [5.095, 0.552, 18.442], [7.652, 9.131, 16.568], [10.609, 1.157, 18.793], [1.815, 7.81, 17.022], [2.609, 0.48, 18.575], [1.541, 2.749, 14.289], [9.324, 5.439, 16.67], [2.189, 9.162, 20.636], [9.042, 2.284, 14.659], [6.243, 9.732, 14.916], [6.888, 5.087, 15.266], [5.657, 2.211, 18.787], [2.137, 4.027, 20.452], [5.856, 2.971, 17.028], [2.929, 3.806, 17.681], [0.552, 9.084, 18.699], [3.448, 9.641, 16.118], [2.436, 3.172, 16.035], [9.268, 2.476, 19.035]]}, "run_times": ["melt and quench of 2 cells with the learned potential PET-MAD, 64 runs (172 atoms): 2,460 to 5,323 s each on 4 vCPUs (AMD EPYC, Intel Xeon).", "r²SCAN relaxation, 128 runs (172 atoms): 103 to 619 s each on 16 vCPUs (AMD EPYC, Intel Xeon).", "HSE06 single point, 4 runs (172 atoms): 422 to 573 s each on 16 vCPUs (AMD EPYC)."]}